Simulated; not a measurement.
{"formula": "AgBiSe2", "space_group": "R-3m", "property": "point defect", "of": {"defect": "N on Se's site"}, "method": {"name": "r²SCAN supercell at one k-point, searched from several starting structures in PBEsol, corrected for its size, and set against HSE06's band edges", "program": "VASP 6.6.1, with our DFT code for the band edges and the permittivity, and pydefect 0.10.1 for the correction", "known_error": "Twenty-four acceptors' levels were 0.26 eV from measured ones on average, and mostly too deep; formation energies were 0.5 eV off for Schottky and Frenkel pairs, nearly all in halides, and a like calculation of neutral oxygen vacancies was 0.8 eV off."}, "notes": ["Charges from +3 to −1 were calculated, in a supercell of 48 atoms whose images lie 10.9 Å apart. There, at one mean-value k-point, away from Γ, VASP relaxed 18 defect structures with PBEsol, and then, with r²SCAN, the best at each charge that the defect held. A relaxation stops, often at its first step in the second functional, once it is predicted to gain under 4 meV more in the first or 8 meV in the second, and that gain is counted. One that runs out of steps may have up to 50 meV left. The size correction (after Kumagai and Oba) uses a static permittivity of 41 to 105 by axis.", "N₂ is taken as no richer than at 1000 K and 1 bar, and all else is at 0 K.", "Only the nearest neighbours are listed, so longer bonds may be left out.", "The remaining notes are on the crystal's structure and ground state.", "A measured crystal that otherwise matches it is reported with a distortion to a lower symmetry, which the calculated one lacks.", "r²SCAN puts Cu's and Ag's filled d levels too high, so such a compound's gap is typically 0.6 to 1.1 eV too narrow, and can close.", "With spin–orbit coupling a gap in r²SCAN is usually too narrow, so it needn't be nearer the real one than the gap without."], "caution": "Some of these results are doubtful; see the notes after them.", "structure": {"cell": {"a": 4.171, "c": 19.801}, "sites": [["Ag", "3a", 0, 0, 0], ["Bi", "3b", 0, 0, 0.5], ["Se", "6c", 0, 0, 0.2538]], "relaxed_in": "r²SCAN", "starting_structure": "a measured one from the Crystallography Open Database"}, "values": {"host_band_gap_eV": 0.72, "stable_charges": [0, -1], "transition_levels": [{"charges": "0/-1", "above_valence_band_eV": 0.0, "below_conduction_band_eV": 0.72, "kind": "shallow acceptor"}], "formation_energy_with_fermi_level_at_valence_band_top_eV": {"0": 3.63, "-1": 3.63}, "formation_energy_with_fermi_level_in_mid_gap_eV": 3.27, "growth_for_these_energies": {"favours_the_defect": "most", "chemical_potentials_from_elements_at_0_K_eV": {"N": -1.03, "Se": -0.42}, "in_equilibrium_with": ["elemental Ag", "N₂ gas at 1000 K and 1 bar", "solid AgBi₃Se₅ (structure by analogy)"]}}, "ground_state": {"method": "r²SCAN", "program": "our DFT code", "energy_above_hull_meV_per_atom": 0, "magnetic_order": "none"}, "notes_on_the_results": {"notes": ["Aligned by the mean electrostatic potential, HSE06's valence-band top lies 0.24 eV below r²SCAN's, and its conduction-band bottom level with r²SCAN's, whose gap is 0.49 eV with the supercell's settings. These values leave out spin–orbit coupling, which narrows the ground state's gap by 0.28 eV. Unless it is said below, a deep level stays put while those edges move, so its depth changes by that edge's shift.", "The level (0/−1) is shallow: no deeper state of its hole was found by a search that began in PBEsol, and a hydrogen-like model with a calculated band mass of 0.26 free-electron masses binds it by under 0.01 eV.", "At a charge of −1, it has 3 Bi at 2.25 Å, where Se had 3 Ag at 2.88 Å and 3 Bi at 2.96 Å (of which 3 Ag are now 3.42 to 3.51 Å away), and lies 0.8 Å off the site.", "These numbers aren't settled, and are only for information. With the Fermi level at the valence-band top, the formation energy came out at 4.81 eV at a charge of +3.", "With the Fermi level at the valence-band top, the formation energy is 4.87 eV at a charge of +2 and 4.98 eV at +1. By these runs those charges are never stable, and in a larger cell the defect may not keep them.", "The remaining notes are on the crystal's structure and ground state.", "The crystal's relaxation began in space group P-3m1 with 12 atoms in the primitive cell, and ended within 0.03 Å of the higher symmetry of space group R-3m.", "Learned potentials relaxed some other structures of this formula and put them higher, and DFT didn't calculate them, so one may still be lower."]}, "run_times": {"this_property": ["Our DFT code, HSE06 single point with band energies (4 atoms, 196 k-points, bands at 7 k-points): 80 s on 16 vCPUs (AMD EPYC).", "Our DFT code, HSE06 single point (4 atoms, 196 k-points): 23 s on 16 vCPUs (AMD EPYC).", "Our DFT code, r²SCAN single point with band energies (4 atoms, 196 k-points, bands at 4 k-points): 7 s on 4 vCPUs (AMD EPYC).", "Our DFT code, r²SCAN DFPT Γ-point phonons, permittivity and Born charges with their ground state (4 atoms, 256 k-points, 1,372-point k-mesh for the density and further k-points of its own for the field's response): 53 s on 16 vCPUs (AMD EPYC).", "pydefect, finite-size charge corrections, 20 runs: 2 to 3 s each on 4 vCPUs, summing to 44 s.", "Its runs, timed or not, include those on the perfect crystal, and any on an element, but not those behind its hull of competing phases."]}}